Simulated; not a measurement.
{"series": "Kinks in the B step (close-packed, with a triangular microfacet) on Cu(111)", "what_changes": "the kinks' spacing", "about": "These values are gathered from the members' own records, and the series may have further members that aren't given here. A pair of members is compared in the methods that have both. The methods disagree on it if two put it in opposite orders, each by more than any stated margin, and it's otherwise too close to tell if one is within that margin. Signs are counted likewise. A percentage is null where the mean size is within the margin. Agreement between methods doesn't show that they're right.", "quantities": [{"quantity": "the kink's energy, in meV", "methods_and_checks": ["Single points in VASP on PBEsol's structures, each stretched to the method's own bulk lattice, at 0 K and with no reconstruction. The slabs are about 18 Å thick, with 0.3 eV of smearing. The k-mesh is about 1.4 times as dense each way as our usual one. The method missed our check against ten measured kink energies: r²SCAN+rVV10 was within about 35% on Cu, Ag and Ni, up to 53% high on Pt, and far off on Pb. It was far off on TiN too, in a comparison that isn't like for like."], "members": [{"member": "6.3 Å", "r²SCAN+rVV10": 162.0, "PBEsol": 161.0, "RPBE": 123.0, "LDA": 173.0}, {"member": "8.8 Å", "r²SCAN+rVV10": 166.0, "PBEsol": 164.0, "RPBE": 123.0, "LDA": 175.0}, {"member": "11.4 Å", "r²SCAN+rVV10": 163.0, "PBEsol": 160.0, "RPBE": 125.0, "LDA": 174.0}], "agreement": {"margin": 15.0, "all methods": {"on_each_member's_sign": {"agree": 3, "disagree": 0}, "on_each_pair's_order": {"agree": 0, "disagree": 0, "too_close_to_tell": 3}}, "PBEsol against r²SCAN+rVV10": {"on_each_member's_sign": {"agree": 3, "disagree": 0}, "on_each_pair's_order": {"agree": 0, "disagree": 0, "too_close_to_tell": 3}, "mean_difference": -2.0, "mean_absolute_difference_as_percent_of_the_mean_size": 1.2, "mean_absolute_difference_in_changes_between_members_as_percent_of_their_mean_size": null}, "RPBE against r²SCAN+rVV10": {"on_each_member's_sign": {"agree": 3, "disagree": 0}, "on_each_pair's_order": {"agree": 0, "disagree": 0, "too_close_to_tell": 3}, "mean_difference": -40.0, "mean_absolute_difference_as_percent_of_the_mean_size": 24.4, "mean_absolute_difference_in_changes_between_members_as_percent_of_their_mean_size": null}, "LDA against r²SCAN+rVV10": {"on_each_member's_sign": {"agree": 3, "disagree": 0}, "on_each_pair's_order": {"agree": 0, "disagree": 0, "too_close_to_tell": 3}, "mean_difference": 10.3, "mean_absolute_difference_as_percent_of_the_mean_size": 6.3, "mean_absolute_difference_in_changes_between_members_as_percent_of_their_mean_size": null}}}]}